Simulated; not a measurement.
{"formula": "Mg2InPN4", "space_group": "Pmn2_1", "property": "point defect", "of": {"defect": "In vacancy"}, "method": {"name": "HSE06 supercell at one k-point, with the atoms held where r²SCAN left them after a search in PBEsol, and corrected for its size", "program": "VASP 6.6.1, with our DFT code for the band gap and the permittivities, and pydefect 0.10.1 for the correction", "known_error": "This sort of defect wasn't checked systematically, but donors' levels deeper than 0.1 eV were 0.3 eV from measured ones on average, and anion vacancies' 0.5 eV; it binds localised holes less deeply than our study in r²SCAN, by up to 2 eV in the widest gaps."}, "notes": ["Charges from +3 to −3 were calculated, in a supercell of 64 atoms whose images lie 10.0 Å apart. There, at one mean-value k-point, away from Γ, VASP relaxed 43 defect structures with PBEsol, and then, with r²SCAN, the best at each charge that the defect held. A relaxation stops, often at its first step in the second functional, once it is predicted to gain under 4 meV more in the first or 8 meV in the second, and that gain is counted. One that runs out of steps may have up to 50 meV left. The size correction (after Kumagai and Oba) uses a static permittivity of 7.8 to 9.9 by axis.", "At a charge of −1 or above, the vacancy's holes can bond the anions around it in many ways. So further starting structures brought those anions together, or moved one towards the empty site. The most promising new structures, if any, were also relaxed in r²SCAN, and count where it finds them clearly lower. A still lower one isn't ruled out.", "Each charge's spin was chosen at a k-point that splits degenerate levels, and in PBEsol unless another came close there, so a higher one may be the true one. Only the nearest neighbours are listed, so longer bonds may be left out.", "The remaining notes are on the crystal's structure and ground state.", "The gap in r²SCAN is typically 20 to 30% too narrow, by our tests."], "caution": "Some of these results are doubtful; see the notes after them.", "structure": {"cell": {"a": 6.433, "b": 5.662, "c": 5.23}, "sites": [["Mg", "4b", 0.2472, 0.169, 0], ["In", "2a", 0, 0.3522, 0.4981], ["P", "2a", 0, 0.676, 0.9925], ["N", "2a", 0, 0.3938, 0.0828], ["N", "2a", 0, 0.6898, 0.6775], ["N", "4b", 0.2078, 0.8188, 0.1046]], "relaxed_in": "r²SCAN", "starting_structure": "a calculated one from the Alexandria database"}, "values": {"host_band_gap_eV": 3.22, "stable_charges": [3, -1, -2, -3], "further_charges_may_be_stable": true, "transition_levels": [{"charges": "+3/-1", "above_valence_band_eV": 0.93, "below_conduction_band_eV": 2.28}, {"charges": "-1/-2", "above_valence_band_eV": 1.54, "below_conduction_band_eV": 1.68}, {"charges": "-2/-3", "above_valence_band_eV": 2.17, "below_conduction_band_eV": 1.04}]}, "ground_state": {"method": "r²SCAN", "program": "our DFT code", "energy_above_hull_meV_per_atom": 8, "magnetic_order": "none"}, "notes_on_the_results": {"notes": ["VASP then ran HSE06 on eight of the defect's structures and on the perfect cell, with the atoms held. Those are the states that were stable in r²SCAN or might become so, and the hybrid hasn't tested any other charge. The valence-band top is the perfect cell's highest level, moved by r²SCAN's step from its k-point to the true top, and the gap of 3.2 eV is HSE06's by our DFT code.", "As the Fermi level rises through the gap, the defect's charge goes from +3 to −1, then −2, then −3. (+3/−1) lies 0.93 eV above the valence-band top and 2.28 eV below the conduction-band bottom. It takes more than one electron at once (negative U), and there the charge +2 lies 0.10 eV higher, +1 lies 0.31 eV higher and 0 lies 0.70 eV higher. (−1/−2) lies 1.54 eV above the valence-band top and 1.68 eV below the conduction-band bottom. (−2/−3) lies 2.17 eV above the valence-band top and 1.04 eV below the conduction-band bottom.", "Counting from the valence-band top, the study from r²SCAN's energies, in the same gap, has (+3/−1) unsettled at 0.78 eV; (−1/−2) unsettled at 1.82 eV; (−2/−3) at 2.32 eV. That study's energy at a charge of −2 isn't plain r²SCAN's, whose self-interaction tends to spread a carrier. The trapped hole's energy is taken from its orbital, as calculated in the same structure without that carrier. Not all of that study's levels are settled.", "At a charge of −3, its 4 nearest N (at first 2.13 to 2.19 Å away) move about 0.2 Å outwards. At a charge of −2, with one unpaired electron and 68% of the atoms' spin on one N, its 4 nearest N (at first 2.13 to 2.19 Å away) move about 0.2 Å outwards. At a charge of −1, with two unpaired electrons and 67% of the atoms' spin on four N, its 4 nearest N (at first 2.13 to 2.19 Å away) move by 0.1 to 0.3 Å outwards. At a charge of +3, one N atom nearby moves 2.7 Å, into the empty site, and then has 2 N at 1.34 Å.", "At a charge of +1, HSE06 leaves a force of 1.3 eV/Å, net of any in the perfect cell, on an atom of a localised state that misses being stable by 0.31 eV, so that state might gain up to some tenths of an eV by relaxing. With self-interaction taken out, the study in r²SCAN traps a hole 2.32 eV from the valence-band top, at a charge of −2. Methods can differ by half an eV or more on such a carrier, even on one structure.", "The study in r²SCAN has these doubts, which the hybrid hasn't tested. With the Fermi level at the conduction-band bottom, Mg on In's site and a distant vacancy of Mg together cost 0.9 eV less, so there this vacancy may turn into such a pair.", "HSE06 often makes so wide a gap too narrow, by a few tenths of an eV or, in the widest, by over 2 eV, so levels may lie further from one edge or both than is given, and one just inside the true gap may be missed."]}, "run_times": {"this_property": ["Our DFT code, r²SCAN single point (16 atoms, 48 k-points): 7 s on 4 vCPUs (Intel Xeon 6975P-C).", "Our DFT code, HSE06 single point with band energies (16 atoms, 54 k-points, bands at 2 k-points): 54 s on 16 vCPUs (AMD EPYC).", "Our DFT code, r²SCAN single point with band energies (16 atoms, 108 k-points, bands at 4 k-points): 18 s on 4 vCPUs (AMD EPYC).", "Our DFT code, r²SCAN DFPT Γ-point phonons, permittivity and Born charges with their ground state (16 atoms, 96 k-points, further k-points of its own for the field's response): 52 s on 16 vCPUs (AMD EPYC).", "pydefect, finite-size charge corrections, 62 runs: 2 to 5 s each on 4 vCPUs (AMD EPYC), summing to 2.7 min.", "Its runs, timed or not, include those on the perfect crystal, and the semilocal search for the defect's structures."]}}